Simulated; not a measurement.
{"formula": "Pd2AuF11", "space_group": "Ibam", "property": "band gap", "method": {"name": "HSE06, without phonons or spin–orbit coupling, but for the values that name the coupling", "program": "dft", "known_error": "We have no test on such crystals, and in our tests on nine compounds of Pd, Pt or Ir without moments, none an oxide, fluoride or chloride, HSE06 missed the measured gap by 0.3 eV on average, either way."}, "notes": ["The change that spin–orbit coupling makes to the gap is from HSE06 made self-consistent with it."], "structure": {"cell": {"a": 7.833, "b": 10.412, "c": 10.62}, "sites": [["Pd", "8j", 0.2214, 0.4044, 0], ["Au", "4a", 0, 0, 0.25], ["F", "4d", 0.5, 0, 0], ["F", "8j", 0.0676, 0.826, 0], ["F", "16k", 0.1461, 0.3016, 0.1307], ["F", "16k", 0.1891, 0.0243, 0.1312]], "relaxed_in": "r²SCAN+rVV10", "starting_structure": "a calculated one from the Alexandria database"}, "values": {"band_gap_eV": 2.48, "gap_type": "direct", "valence_top_at": "Γ", "conduction_bottom_at": "Γ", "least_direct_gap_eV": 2.48, "band_gap_with_spin_orbit_eV": 2.52, "least_direct_gap_with_spin_orbit_eV": 2.52}, "ground_state": {"method": "r²SCAN+rVV10", "program": "dft", "energy_above_hull_meV_per_atom": 84, "band_gap_eV": 0.93, "band_gap_with_spin_orbit_eV": 0.92, "magnetic_order": "none"}, "run_times": {"this_property": ["HSE06 single point with band energies (28 atoms, 45 k-points, bands at 5 k-points): 75 s on 16 vCPUs (Intel Xeon).", "HSE06 single point (28 atoms, 16 k-points): 25 s on 16 vCPUs (Intel Xeon).", "HSE06+SOC single point (28 atoms, 16 k-points): 2.0 min on 32 vCPUs (Intel Xeon).", "Together these used 91 vCPU-minutes."]}}